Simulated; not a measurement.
{"formula": "DyAl", "space_group": "Pbcm", "property": "orbital make-up of the electronic states", "method": {"name": "r²SCAN, with Löwdin's projections of the states", "program": "our DFT code", "known_error": "In our tests on 61 crystals, our DFT code and VASP agreed within 0.05 eV on a centre and 1 point on a share nine times in ten, but another choice of orbitals often changes a share by 10 to 60% of itself, and typically moves a centre by 0.1 eV, or by 0.3 for an early metal's d and 0.7 for a metal's p."}, "notes": ["Our DFT code projects the states on free atoms' orbitals, made orthogonal by Löwdin's method, and our own script averages over energy, so counts and shares are approximate.", "A shell's centre is the mean energy of the middle 80% of its filled states, over all its element's atoms, and its marks are the means around their 10% and 90% points. Its count includes its share of the bonds, so a formally empty shell has one too.", "Energies are from the Fermi level, and states are counted down to −17 eV. A shell may have gaps between its marks, so its centre is a mean and needn't be a level. Weight in a distant band can pull a mark far out, and the centre too.", "Densities of states are of both spins, and are converged to about 5%, except beside narrow peaks and in dips. Those at the Fermi level are averaged over about 0.1 eV, so beside a steep edge they take in its tail.", "The rest of the states lies in shells that aren't named, such as most elements' outer s, or in no orbital, as between the atoms. Most metals' empty p shells aren't projected on, so their neighbours' counts and shares take in part of that weight.", "The d shell of Dy is wide enough to take in part of the neighbours' states, so its weight in the filled states and at the Fermi level can be too high.", "The remaining notes are on the crystal's structure and ground state.", "Dy is calculated as trivalent, with its 4f electrons held in the core, so their moment and levels are left out. Its PAW file is pslibrary's, regenerated with an added f projector that was set by agreement with VASP."], "caution": "The crystal's structure or ground state is in some doubt; see the notes after the results.", "structure": {"cell": {"a": 5.812, "b": 11.384, "c": 5.596}, "sites": [["Dy", "4d", 0.0967, 0.1669, 0.25], ["Dy", "4d", 0.336, 0.4851, 0.25], ["Al", "4c", 0.5666, 0.25, 0], ["Al", "4d", 0.1638, 0.9008, 0.25]], "relaxed_in": "r²SCAN", "starting_structure": "a calculated one from the Materials Project"}, "values": {"filled_shells": {"Dy 5d": {"electrons_per_atom": 2.1, "centre_eV": -1.67, "lower_mark_eV": -4.7, "upper_mark_eV": -0.3}, "Al 3p": {"electrons_per_atom": 2.3, "centre_eV": -2.32, "lower_mark_eV": -5.7, "upper_mark_eV": -0.6}}, "states_at_the_fermi_level_per_eV_per_atom": 0.54, "mean_states_per_eV_per_atom_in_ranges_from_the_fermi_level": {"−1.5 to 0 eV": 0.71, "−0.3 to 0 eV": 0.63, "0 to 0.3 eV": 0.58, "0 to 1.5 eV": 0.71}, "shares_at_the_fermi_level_percent": {"Dy 5d": 70, "Al 3p": 20, "the rest": 10}, "states_at_the_fermi_level_per_eV_per_atom_of_its_element": {"Dy 5d": 0.76, "Al 3p": 0.22}}, "ground_state": {"method": "r²SCAN", "program": "our DFT code", "energy_above_hull_meV_per_atom": 0, "magnetic_order_without_4f_moments": "none"}, "notes_on_the_results": {"notes": ["Within 1.5 eV of the Fermi level the density of states, per eV and atom and averaged over about 0.1 eV, is highest (1.02) at +0.70 eV. Within 1.5 eV of the Fermi level it is lowest (0.52) at −0.05 eV.", "The remaining notes are on the crystal's structure and ground state.", "Learned potentials relaxed some other structures of this formula and put them higher, and DFT didn't calculate them, so one may still be lower."]}, "run_times": {"this_property": ["Our DFT code, r²SCAN single point with density of states (16 atoms, 126 k-points, 864-point k-mesh for the density of states): 40 s on 16 vCPUs (AMD EPYC)."]}}